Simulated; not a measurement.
{"material": "amorphous In₆₁Hf₂₈W₁₁ oxide", "family": "amorphous oxide semiconductors", "design": {"base": "In", "second": "W", "second_percent": 11, "third": "Hf", "third_percent": 28, "fourth": null, "fourth_percent": 0}, "nominal_atomic_percent": {"Hf": 9.98, "In": 21.75, "O": 64.35, "W": 3.92}, "method": "One cell of this glass, which learned potentials quenched from the melt and DFT then relaxed. One cell's values scatter about the glass's. Springs kept the hot anions from pairing. So fast a quench leaves more disorder than a real glass has, and the composition may really crystallise or unmix. VASP then calculated the cells in r²SCAN+rVV10 at one k-point, without spin. A cell counts as relaxed if no force is over 0.15 eV/Å. A learned potential proposes how the ions follow a strain or a field, and directions in which it slides are pinned. That can leave one cell's modulus a fifth too high. The moduli are Voigt's averages, an upper bound. Neighbours are counted within 1.32 times the cation's usual distance to its three nearest anions, and their means are over the cations. The mean bond length averages each kind of bond's median. The formation energy is from the elements' crystals and molecules, whose runs had their own cutoff and k-meshes, with no correction. The electrons' responses are plain r²SCAN's. The spectrum is of independent electrons on a finer mesh, with the empty bands raised by HSE06's shift. Tauc's line is fitted where α is 30,000 to 200,000 per cm, and no gap is given where it ends well below the cells' lowest transitions. The index is at 633 nm, from ε∞ in a finite field, with that spectrum's dispersion.", "check_against_measurements": {"summary": "Against measurements on dense films and bulk glasses of oxides and oxynitrides, this method's mean error, and its root-mean-square error in a change, were: density 1% low and 5% (45 cases); Young's modulus 18% low and 21% (29 cases); index 1% high and 3% (34 cases); dielectric constant κ 3% low and 37% (76 cases); Tauc gap 13% low and 23% (31 cases, and 1 with no value). Over amorphous materials of all sorts, they were 1% high and 2% for 50 bond lengths, and 1% high and 13% for 53 coordination numbers. No formation energy or thermal conductivity was compared.", "properties": {"density": {"bar": "met", "least_change_taken_as_resolved": "12%"}, "Young's modulus": {"bar": "missed, with an error in a change of 21% (23% among films), against a bar of 11% and 64% for predicting no change", "least_change_taken_as_resolved": "26%"}, "refractive index": {"bar": "missed, with an error in a change of 4.1% among films, against a bar of 3.5% and 19% for predicting no change", "least_change_taken_as_resolved": "7%"}, "dielectric constant κ": {"bar": "missed, with an error in a change of 37% (45% among films), against a bar of 15% and 90% for predicting no change", "least_change_taken_as_resolved": "57%"}, "mean bond length": {"bar": "missed, with an error in a change of 2.7% among films, against a bar of 2% and 22% for predicting no change", "least_change_taken_as_resolved": "4%"}, "mean coordination number": {"bar": "missed, with an error in a change of 13% (15% among films), against a bar of 10% and 69% for predicting no change", "least_change_taken_as_resolved": "17%"}}}, "atoms_in_the_cell": {"Hf": 10, "In": 22, "O": 65, "W": 4}, "density_g_per_cm3": 7.592, "youngs_modulus_gpa": 114.604, "mean_coordination": 5.889, "mean_bond_length_angstrom": 2.114, "formation_energy_ev_per_atom": -2.434, "static_dielectric_constant": 17.36, "refractive_index": 2.081, "tauc_gap_ev": 3.529, "bulk_modulus_gpa": 97.811, "shear_modulus_gpa": 43.919, "electronic_dielectric_constant": 4.149, "hse06_gap_between_levels_at_gamma_ev": 3.466, "failures": [], "structure_from_the_learned_potential": {"cubic_cell_side_angstrom": 11.01, "positions_angstrom": {"Hf": [[6.419, 6.852, 0.438], [2.249, 1.331, 10.191], [7.304, 10.048, 10.779], [10.304, 10.43, 4.281], [2.419, 7.39, 6.814], [8.8, 4.511, 2.873], [1.251, 1.509, 2.255], [6.947, 2.449, 7.812], [1.196, 7.363, 9.881], [8.946, 4.546, 5.992]], "In": [[7.347, 9.546, 3.14], [1.952, 8.972, 1.795], [10.717, 10.296, 10.87], [3.466, 3.412, 3.738], [0.55, 2.691, 5.032], [8.445, 10.615, 7.357], [1.791, 4.464, 7.278], [6.812, 8.05, 8.349], [0.82, 10.274, 7.816], [9.097, 5.61, 8.944], [3.388, 1.635, 7.178], [8.06, 7.368, 5.269], [2.467, 10.057, 4.755], [0.504, 6.694, 3.808], [8.655, 1.384, 1.905], [3.986, 9.518, 9.61], [9.5, 7.208, 1.136], [4.713, 0.293, 2.069], [4.328, 7.518, 3.706], [5.451, 9.862, 5.999], [0.115, 4.338, 0.485], [10.453, 2.403, 8.517]], "O": [[10.799, 3.614, 6.77], [8.176, 4.086, 7.818], [10.5, 0.486, 2.506], [2.821, 7.97, 0.15], [0.118, 8.491, 0.9], [7.11, 5.189, 5.109], [10.251, 10.798, 6.342], [1.369, 9.052, 6.293], [3.609, 9.615, 2.934], [5.275, 9.37, 8.001], [6.711, 10.798, 1.646], [5.296, 2.529, 4.493], [10.574, 5.655, 2.128], [0.812, 9.008, 3.67], [5.043, 1.753, 8.353], [3.695, 5.674, 6.975], [9.433, 6.026, 4.336], [4.461, 5.369, 4.442], [4.693, 5.818, 10.74], [3.603, 4.538, 1.922], [3.999, 0.251, 10.911], [8.635, 1.433, 8.287], [0.277, 0.711, 9.37], [5.53, 3.759, 6.858], [6.081, 6.729, 6.869], [6.303, 8.134, 4.215], [8.265, 9.451, 9.114], [10.32, 6.482, 10.385], [2.436, 6.92, 2.625], [2.582, 3.101, 5.756], [0.163, 8.994, 9.282], [5.778, 8.631, 10.539], [9.138, 8.782, 3.931], [6.53, 3.299, 9.78], [3.197, 1.48, 2.744], [1.214, 6.2, 8.226], [2.689, 8.183, 8.64], [7.522, 2.684, 3.146], [9.767, 3.511, 4.36], [10.26, 4.012, 9.676], [6.448, 0.61, 10.005], [1.823, 5.614, 0.085], [3.79, 8.321, 5.518], [5.601, 2.13, 1.159], [7.813, 8.41, 1.137], [8.414, 0.411, 4.02], [2.668, 0.026, 8.584], [6.715, 0.694, 6.403], [7.783, 5.787, 1.579], [5.896, 0.01, 4.086], [8.95, 0.139, 0.296], [4.902, 7.05, 1.814], [7.486, 9.008, 6.466], [1.56, 10.949, 0.776], [9.067, 6.382, 6.958], [3.655, 2.782, 10.348], [1.144, 2.496, 0.499], [7.774, 2.711, 5.809], [1.44, 6.123, 5.518], [7.388, 6.566, 9.695], [3.778, 0.157, 5.836], [9.545, 3.269, 1.511], [1.033, 0.698, 4.466], [1.355, 3.315, 3.209], [1.831, 2.626, 8.381]], "W": [[3.407, 6.014, 0.983], [5.346, 5.314, 6.068], [5.357, 2.097, 10.399], [6.831, 1.641, 4.601]]}}, "structure_relaxed_by_dft": {"cubic_cell_side_angstrom": 11.0, "positions_angstrom": {"Hf": [[6.405, 6.866, 0.429], [2.259, 1.357, 10.173], [7.283, 10.075, 10.73], [10.278, 10.428, 4.262], [2.409, 7.361, 6.814], [8.729, 4.524, 2.898], [1.245, 1.485, 2.258], [6.941, 2.437, 7.851], [1.189, 7.347, 9.884], [8.935, 4.533, 6.005]], "In": [[7.327, 9.522, 3.1], [1.96, 8.955, 1.803], [10.717, 10.293, 10.873], [3.468, 3.402, 3.73], [0.54, 2.692, 5.011], [8.449, 10.616, 7.335], [1.791, 4.446, 7.266], [6.857, 8.021, 8.304], [0.822, 10.273, 7.807], [9.103, 5.602, 8.957], [3.397, 1.62, 7.151], [8.06, 7.363, 5.247], [2.451, 10.021, 4.757], [0.509, 6.655, 3.803], [8.62, 1.405, 1.875], [3.997, 9.516, 9.573], [9.491, 7.225, 1.16], [4.706, 0.295, 2.068], [4.327, 7.485, 3.706], [5.451, 9.828, 5.975], [0.108, 4.316, 0.523], [10.45, 2.404, 8.519]], "O": [[10.792, 3.606, 6.765], [8.192, 4.069, 7.84], [10.463, 0.484, 2.485], [2.82, 7.939, 0.159], [0.135, 8.481, 0.892], [7.118, 5.162, 5.073], [10.259, 10.813, 6.318], [1.352, 9.011, 6.303], [3.621, 9.595, 2.937], [5.317, 9.361, 7.988], [6.709, 10.817, 1.626], [5.29, 2.519, 4.51], [10.54, 5.645, 2.14], [0.8, 9.001, 3.667], [5.011, 1.769, 8.373], [3.703, 5.64, 6.968], [9.433, 6.017, 4.35], [4.472, 5.345, 4.426], [4.689, 5.818, 10.711], [3.607, 4.532, 1.921], [4.017, 0.302, 10.874], [8.646, 1.427, 8.283], [0.29, 0.714, 9.376], [5.561, 3.744, 6.875], [6.083, 6.73, 6.824], [6.294, 8.12, 4.205], [8.272, 9.44, 9.093], [10.299, 6.508, 10.385], [2.433, 6.897, 2.63], [2.576, 3.082, 5.735], [0.189, 8.992, 9.281], [5.758, 8.655, 10.548], [9.126, 8.778, 3.882], [6.515, 3.343, 9.785], [3.198, 1.48, 2.748], [1.201, 6.185, 8.219], [2.707, 8.15, 8.635], [7.498, 2.694, 3.161], [9.741, 3.517, 4.361], [10.287, 4.015, 9.68], [6.477, 0.681, 9.973], [1.803, 5.599, 0.093], [3.78, 8.289, 5.521], [5.594, 2.16, 1.18], [7.797, 8.43, 1.119], [8.406, 0.426, 4.04], [2.671, 0.019, 8.579], [6.683, 0.692, 6.422], [7.748, 5.82, 1.602], [5.904, 10.997, 4.089], [8.94, 0.146, 0.276], [4.895, 7.044, 1.805], [7.509, 9.011, 6.432], [1.585, 10.94, 0.795], [9.029, 6.386, 6.964], [3.634, 2.838, 10.368], [1.128, 2.475, 0.504], [7.773, 2.694, 5.839], [1.439, 6.071, 5.52], [7.381, 6.563, 9.687], [3.766, 0.121, 5.836], [9.485, 3.293, 1.51], [1.028, 0.686, 4.434], [1.34, 3.315, 3.185], [1.842, 2.606, 8.37]], "W": [[3.401, 6.01, 0.97], [5.353, 5.289, 6.059], [5.334, 2.142, 10.41], [6.838, 1.628, 4.62]]}}, "run_times": ["melt and quench on the learned potential PET-MAD-S 1.6 (with VASP's single points, to correct its pressure), 6 runs (101 atoms): 2,934 to 4,639 s each on 16 vCPUs (AMD EPYC, Intel Xeon).", "r²SCAN+rVV10 relaxation in VASP, 6 runs (101 atoms): 403 to 5,410 s each on 16 vCPUs (AMD EPYC, Intel Xeon).", "r²SCAN response to a field in VASP, 4 runs (101 atoms): 1,855 to 3,343 s each on 16 vCPUs (AMD EPYC, Intel Xeon).", "r²SCAN+rVV10 force constants in VASP, 4 runs (101 atoms): 1,004 to 1,304 s each on 16 vCPUs (AMD EPYC).", "r²SCAN+rVV10 elastic constants in VASP, 6 runs (101 atoms): 1,578 to 2,633 s each on 16 vCPUs (AMD EPYC, Intel Xeon).", "HSE06 levels in VASP, 4 runs (101 atoms): 278 to 521 s each on 16 vCPUs (AMD EPYC, Intel Xeon).", "r²SCAN optical spectrum in VASP, 4 runs (101 atoms): 1,489 to 2,108 s each on 16 vCPUs (AMD EPYC)."]}